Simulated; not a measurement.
{"formula": "MnCrGeF6", "space_group": "Cc", "property": "electric field gradients and quadrupole couplings", "method": {"name": "r²SCAN+U (U = 1.7 eV on Mn and 1 eV on Cr)", "program": "dft", "known_error": "In our tests on 74 crystals, none a known magnet or with a U, 83 quadrupole couplings lay typically 10% from the measured ones, but small ones can be far off, and in four salts with nearly degenerate d orbitals Fe's Mössbauer splittings were mostly 1.6 to 3 times too large."}, "notes": ["The gradients are for atoms at rest. Vzz is the tensor's principal value of largest size. A coupling is the size of eQVzz/h, for the isotope's tabulated quadrupole moment Q (Stone, IAEA, INDC(NDS)-0833, 2021). A site's number counts its element's sites in the structure's order.", "The gradients are those of the magnetic state, whose order, uneven filling of the orbitals or slight distortion can give a site a gradient or an asymmetry that the structure's symmetry forbids. Where it makes a site's atoms differ, the largest is given. An NQR line leaves out the hyperfine field of that order, which would split it.", "The remaining notes are on the crystal's structure and ground state.", "In our tests on five chlorides and bromides, the gap in r²SCAN with a U was up to 1.5 eV too narrow. We have tested no fluoride, whose gap may be several eV too narrow.", "r²SCAN+U can choose the wrong magnetic order, or give one to a crystal that really has none.", "With a U, an order of the d orbitals can distort a crystal far more than it really does."], "caution": "Some of these results are doubtful; see the notes after them.", "values": {"sites": {"Mn": {"Vzz_1e21_V_per_m2": 7.94, "asymmetry": 0.3, "Vzz_axis": "at 89° to its shortest bond (to F)", "isotope": "55Mn", "quadrupole_coupling_size_MHz": 63.4, "highest_NQR_line_MHz": 18.7}, "Cr": {"Vzz_1e21_V_per_m2": -1.26, "asymmetry": 0.34, "isotope": "53Cr", "quadrupole_coupling_size_MHz": 4.56, "highest_NQR_line_MHz": 2.32}, "Ge": {"Vzz_1e21_V_per_m2": -15.8, "asymmetry": 0.12, "isotope": "73Ge", "quadrupole_coupling_size_MHz": 74.9, "highest_NQR_line_MHz": 12.5}, "F1": {"Vzz_1e21_V_per_m2": -6.08, "asymmetry": 0.88}, "F2": {"Vzz_1e21_V_per_m2": 11.2, "asymmetry": 0.2}, "F3": {"Vzz_1e21_V_per_m2": 10.8, "asymmetry": 0.2}, "F4": {"Vzz_1e21_V_per_m2": 6.41, "asymmetry": 0.82}, "F5": {"Vzz_1e21_V_per_m2": 9.89, "asymmetry": 0.41}, "F6": {"Vzz_1e21_V_per_m2": 6.79, "asymmetry": 0.55}}}, "structure": {"cell": {"a": 5.389, "b": 11.081, "c": 9.439, "beta": 95.57}, "sites": [["Mn", "4a", 0, 0.1417, 0], ["Cr", "4a", 0.011, 0.1563, 0.4792], ["Ge", "4a", 0.0416, 0.4998, 0.7294], ["F", "4a", 0.161, 0.0078, 0.4167], ["F", "4a", 0.1866, 0.3839, 0.8641], ["F", "4a", 0.2011, 0.3738, 0.3376], ["F", "4a", 0.327, 0.212, 0.5747], ["F", "4a", 0.3377, 0.4864, 0.6323], ["F", "4a", 0.3456, 0.2069, 0.0568]], "relaxed_in": "r²SCAN+U (U = 1.7 eV on Mn and 1 eV on Cr)", "starting_structure": "a calculated one from the Alexandria database"}, "ground_state": {"method": "r²SCAN+U", "program": "dft", "energy_above_hull_meV_per_atom": 163, "magnetic_order": "antiferromagnetic", "kind_of_order_is_decided_in_this_method": false}, "notes_on_the_results": {"notes": ["By Löwdin's projections, Mn's d orbitals hold 5.18 electrons, and dxy + dx²−y² − (dxz + dyz)/2 − dz² is +0.05, with z along the axis of Vzz. These counts move charge from anions to cations, so they compare only between sites with like neighbours, and to about 0.03 electron. A positive imbalance makes Vzz more positive, but uneven p orbitals, which aren't counted, often outweigh it.", "Where the asymmetry is near 1, Vzz's sign and axis say little.", "The remaining notes are on the crystal's structure and ground state.", "The crystal's relaxation moved far from the starting structure.", "The crystal's relaxation began in space group P-31c with 18 atoms in the primitive cell, and didn't keep that symmetry.", "The magnetic order is undecided, since the lowest states are too close to rank with confidence.", "The gap depends on the order: in r²SCAN+U and on the same k-points, another state, with a net moment of 1.0 μB per formula unit, has a gap that is 0.08 eV narrower.", "The electrons with a U may settle in several states, and this is the lowest that a search found in this cell."]}, "run_times": {"this_property": ["r²SCAN+U single point with electric field gradients (18 atoms, 160 k-points, spin-polarised): 81 s on 16 vCPUs (AMD EPYC).", "r²SCAN+U single point (18 atoms, 160 k-points, spin-polarised): 1.7 min on 16 vCPUs (AMD EPYC).", "Together these used 48 vCPU-minutes."]}}